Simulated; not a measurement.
{"formula": "V5MoGe2", "space_group": "P-4m2", "property": "Bader charges", "method": {"name": "r²SCAN, with Bader's analysis of the density", "program": "our DFT code", "known_error": "In our tests on over 100 crystals, our DFT code's and VASP's mean charges of an element differed by 0.01 e in the median, and by about 0.3 e at most, in perchlorates, where our DFT code's match a calculation with all the electrons."}, "notes": ["Sites are numbered by element in the order of the structure's list, and are given only where an element's atoms differ by 0.05 e or more.", "A Bader charge is not an oxidation state: in a salt it's usually smaller, and in an alloy it also counts how the atoms share the space.", "Our own script averages the atoms' charges, and gives any maximum of the density on a bond between two like atoms of a non-metal or metalloid to those atoms.", "Electrons between the atoms, as in an electride, count as an atom's unless the density has a maximum there."], "values": {"mean_charges_e": {"V": 0.58, "Mo": -0.42, "Ge": -1.23}, "charges_of_unlike_sites_e": {"V1": 0.7, "V2": 0.54}, "mean_basin_volumes_Å3": {"V": 11.3, "Mo": 16.9, "Ge": 17.5}}, "structure": {"cell": {"a": 4.754, "c": 4.8}, "sites": [["V", "1a", 0, 0, 0], ["V", "4k", 0.2504, 0.5, 0.2542], ["Mo", "1d", 0, 0, 0.5], ["Ge", "2g", 0, 0.5, 0.7596]], "relaxed_in": "r²SCAN", "starting_structure": "a calculated one from the Open Quantum Materials Database"}, "ground_state": {"method": "r²SCAN", "program": "our DFT code", "energy_above_hull_meV_per_atom": 0, "magnetic_order": "none"}, "run_times": {"this_property": ["Our DFT code, r²SCAN single point with Bader charges (8 atoms, 864 k-points): 48 s on 4 vCPUs (AMD EPYC)."]}}